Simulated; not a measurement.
{"formula": "Y3IrC4", "space_group": "Immm", "property": "electric field gradients and quadrupole couplings", "method": {"name": "r²SCAN", "program": "dft", "known_error": "These runs use's own PAW data, which differ from the ground state's."}, "notes": ["The gradients are for atoms at rest. Vzz is the tensor's principal value of largest size. A coupling is the size of eQVzz/h, for the isotope's tabulated quadrupole moment Q (Stone, IAEA, INDC(NDS)-0833, 2021). A site's number counts its element's sites in the structure's order.", "Spin–orbit coupling is left out, which can move the gradients at and beside Ir. In our tests it moved some heavy elements' by next to nothing, and Bi's in Bi₂Se₃ by over half."], "caution": "Some of these results are doubtful; see the notes after them.", "values": {"sites": {"Y1": {"Vzz_1e21_V_per_m2": 10.4, "asymmetry": 0.4}, "Y2": {"Vzz_1e21_V_per_m2": -4.99, "asymmetry": 0.44}, "Ir": {"Vzz_1e21_V_per_m2": 16.3, "asymmetry": 0.57, "Vzz_axis": "along a", "isotope": "191Ir", "quadrupole_coupling_size_MHz": 321, "highest_NQR_line_MHz": 169}, "C": {"Vzz_1e21_V_per_m2": 2.01, "asymmetry": 0.88}}}, "structure": {"cell": {"a": 3.795, "b": 4.536, "c": 12.936}, "sites": [["Y", "2a", 0, 0, 0], ["Y", "4j", 0.5, 0, 0.3121], ["Ir", "2c", 0.5, 0.5, 0], ["C", "8l", 0, 0.3393, 0.3769]], "relaxed_in": "r²SCAN", "starting_structure": "a guess, made by putting other elements into another crystal's structure, and relaxing or resizing it with learned potentials"}, "ground_state": {"method": "r²SCAN", "program": "dft", "energy_above_hull_meV_per_atom": 79, "magnetic_order": "none"}, "notes_on_the_results": {"notes": ["By Löwdin's projections in the DFT code, Ir's d orbitals hold 7.73 electrons, and dxy + dx²−y² − (dxz + dyz)/2 − dz² is −0.28, with z along the axis of Vzz. These counts move charge from anions to cations, so they compare only between sites with like neighbours, and to about 0.03 electron. A positive imbalance makes Vzz more positive, but uneven p orbitals, which aren't counted, often outweigh it.", "The gradient at Ir is less sure than the known error says.", "At Y1, Y2 and C, a coarser mesh of k-points may change the gradient by up to a quarter, or by 0.04 × 10²¹ V/m² where it is small.", "Where the asymmetry is near 1, Vzz's sign and axis say little."]}, "run_times": {"this_property": ["r²SCAN single point with electric field gradients (8 atoms, 3,840 k-points): 1.9 min on 4 vCPUs (Intel Xeon).", "r²SCAN single point with electric field gradients on a coarser k-mesh as a check (8 atoms, 1,875 k-points): 28 s on 4 vCPUs (Intel Xeon).", "r²SCAN single point (8 atoms, 784 k-points): 22 s on 4 vCPUs (AMD EPYC).", "Together these used 11 vCPU-minutes."]}}